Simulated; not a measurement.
{"formula": "MgBeS2", "space_group": "Cm", "property": "orbital make-up of the electronic states", "method": {"name": "r²SCAN, with Löwdin's projections of the states", "program": "our DFT code", "known_error": "In our tests on 61 crystals, our DFT code and VASP agreed within 0.05 eV on a centre and 1 point on a share nine times in ten, but another choice of orbitals often changes a share by 10 to 60% of itself, and typically moves a centre by 0.1 eV, or by 0.3 for an early metal's d and 0.7 for a metal's p."}, "notes": ["Our DFT code projects the states on free atoms' orbitals, made orthogonal by Löwdin's method, and our own script averages over energy, so counts and shares are approximate.", "A shell's centre is the mean energy of the middle 80% of its filled states, over all its element's atoms, and its marks are the means around their 10% and 90% points. Its count includes its share of the bonds, so a formally empty shell has one too.", "Energies are from the valence-band top, and states are counted down to −17 eV. A shell may have gaps between its marks, so its centre is a mean and needn't be a level. Weight in a distant band can pull a mark far out, and the centre too.", "The shares of the highest filled and the lowest empty state are means over any states that are degenerate with them. Those within 0.3 eV can differ, since a flatter band nearby can outweigh that state.", "The remaining notes are on the crystal's structure and ground state.", "The gap in r²SCAN is typically 20 to 30% too narrow, by our tests."], "caution": "Some of these results are doubtful; see the notes after them.", "values": {"filled_shells": {"S 3p": {"electrons_per_atom": 5.0, "centre_eV": -2.03, "lower_mark_eV": -4.0, "upper_mark_eV": -0.6}}, "shares_within_0.3_eV_of_the_valence_band_top_percent": {"S 3p": 97, "the rest": 3}, "shares_within_0.3_eV_of_the_conduction_band_bottom_percent": {"S 3p": 3, "the rest": 97}, "shares_of_the_highest_filled_state_percent": {"S 3p": 98, "the rest": 2}, "shares_of_the_lowest_empty_state_percent": {"S 3p": 3, "the rest": 97}}, "structure": {"cell": {"a": 12.232, "b": 3.672, "c": 6.567, "beta": 99.01}, "sites": [["Mg", "2a", 0, 0, 0], ["Mg", "2a", 0.2405, 0, 0.7218], ["Be", "2a", 0.4886, 0, 0.478], ["Be", "2a", 0.7478, 0, 0.2447], ["S", "2a", 0.2009, 0, 0.0758], ["S", "2a", 0.4408, 0, 0.772], ["S", "2a", 0.6644, 0, 0.5063], ["S", "2a", 0.9237, 0, 0.3229]], "relaxed_in": "r²SCAN", "starting_structure": "a calculated one from the Alexandria database"}, "ground_state": {"method": "r²SCAN", "program": "our DFT code", "energy_above_hull_meV_per_atom": 82, "magnetic_order": "none"}, "notes_on_the_results": {"notes": ["The rest of the states lies in shells that aren't named, such as most elements' outer s, or in no orbital, as between the atoms. At the conduction-band bottom it is so large that the named shells are a poor description. Most metals' empty p shells aren't projected on, so their neighbours' counts and shares take in part of that weight."]}, "run_times": {"this_property": ["Our DFT code, r²SCAN single point with density of states (8 atoms, 196 k-points, 2,304-point k-mesh for the density of states): 26 s on 16 vCPUs (AMD EPYC)."]}}